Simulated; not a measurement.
{"formula": "Zr2Pt2GaBi", "space_group": "I-42d", "property": "point defect", "of": {"defect": "N on Bi's site"}, "method": {"name": "r²SCAN supercell at one k-point, searched from several starting structures in PBEsol, corrected for its size, and set against HSE06's band edges", "program": "VASP 6.6.1, with our DFT code for the band edges and the permittivity, and pydefect 0.10.1 for the correction"}, "notes": ["N₂ is taken as no richer than at 1000 K and 1 bar, and all else is at 0 K.", "The remaining notes are on the crystal's structure and ground state.", "In an intermetallic compound, boride, carbide or silicide of a transition metal, the gap in r²SCAN can be too wide as well as too narrow.", "With spin–orbit coupling a gap in r²SCAN is usually too narrow, so it needn't be nearer the real one than the gap without."], "caution": "Some of these results are doubtful; see the notes after them.", "values": {"host_band_gap_eV": 1.25, "stable_charges": [0, -1, -2, -3, -4], "transition_levels": [{"charges": "0/-1", "above_valence_band_eV": 0.2, "below_conduction_band_eV": 1.04, "kind": "probably a shallow acceptor"}, {"charges": "-1/-2", "above_valence_band_eV": 0.49, "below_conduction_band_eV": 0.75}, {"charges": "-2/-3", "above_valence_band_eV": 0.95, "below_conduction_band_eV": 0.3}, {"charges": "-3/-4", "above_valence_band_eV": 1.19, "below_conduction_band_eV": 0.06}], "formation_energy_with_fermi_level_at_valence_band_top_eV": {"0": 6.13, "-1": 6.33, "-2": 6.83, "-3": 7.78, "-4": 8.97}, "formation_energy_with_fermi_level_in_mid_gap_eV": 5.58, "growth_for_these_energies": {"favours_the_defect": "most", "chemical_potentials_from_elements_at_0_K_eV": {"N": -2.29, "Bi": 0.0}, "in_equilibrium_with": ["solid ZrN from our own calculations", "solid Pt₂ZrGa from our own calculations"]}, "unpaired_electrons": {"0": 0, "-1": 1, "-2": 0, "-3": 1, "-4": null}}, "structure": {"cell": {"a": 6.359, "c": 12.672}, "sites": [["Zr", "8c", 0, 0, 0.2442], ["Pt", "8d", 0.2343, 0.25, 0.125], ["Ga", "4a", 0, 0, 0], ["Bi", "4b", 0, 0, 0.5]], "relaxed_in": "r²SCAN", "starting_structure": "a calculated one from the Open Quantum Materials Database"}, "ground_state": {"method": "r²SCAN", "program": "our DFT code", "energy_above_hull_meV_per_atom": 0, "magnetic_order": "none"}, "notes_on_the_results": {"notes": ["Charges from +2 to −4 were calculated, in a supercell of 60 atoms whose images lie 11.9 Å apart. There, at one mean-value k-point, away from Γ, VASP relaxed 29 defect structures with PBEsol, and then, with r²SCAN, the best at each charge that the defect held. A relaxation stops, often at its first step in the second functional, once it is predicted to gain under 4 meV more in the first or 8 meV in the second, and that gain is counted. One that runs out of steps may have up to 50 meV left. The size correction (after Kumagai and Oba) uses a static permittivity of 22.", "Aligned by the mean electrostatic potential, HSE06's valence-band top lies 0.17 eV below r²SCAN's, and its conduction-band bottom 0.01 eV below r²SCAN's, whose gap is 1.09 eV with the supercell's settings. These values leave out spin–orbit coupling, which narrows the ground state's gap by 0.14 eV. Unless it is said below, a deep level stays put while those edges move, so its depth changes by that edge's shift.", "At a charge of 0 and −1 the hole has a wide orbital made of the band's own states, so that hole's energy is counted from the valence-band top, and moves with it from r²SCAN to HSE06.", "At a charge of 0, it has 3 Zr at 2.06 to 2.30 Å and 1 Pt at 2.29 Å, where Bi had 4 Pt at 2.81 Å and 6 Zr at 3.18 to 3.24 Å (of which 3 Zr are now 3.88 to 4.42 Å away and 3 Pt are now 3.07 to 4.20 Å away), and lies 1.5 Å off the site, and one Zr atom has moved 1.0 Å towards the defect's site. At a charge of −1, with one unpaired electron and 67% of the atoms' spin on four Zr, one Pt and one N, it has 3 Zr at 2.04 to 2.28 Å and 1 Pt at 2.29 Å, where Bi had 4 Pt at 2.81 Å and 6 Zr at 3.18 to 3.24 Å (of which 3 Zr are now 3.90 to 4.46 Å away and 3 Pt are now 3.10 to 4.26 Å away), and lies 1.6 Å off the site, and one Zr atom has moved 1.0 Å towards the defect's site. At a charge of −2, it has 3 Zr at 2.00 to 2.28 Å and 1 Pt at 2.24 Å, where Bi had 4 Pt at 2.81 Å and 6 Zr at 3.18 to 3.24 Å (of which 3 Zr are now 3.89 to 4.54 Å away and 3 Pt are now 3.16 to 4.29 Å away), and lies 1.6 Å off the site, and one Zr atom has moved 1.1 Å towards the defect's site. At a charge of −3, with one unpaired electron and 56% of the atoms' spin on four Zr and one Pt, it has 3 Zr at 2.03 to 2.20 Å and 1 Pt at 2.24 Å, where Bi had 4 Pt at 2.81 Å and 6 Zr at 3.18 to 3.24 Å (of which 3 Zr are now 3.93 to 4.61 Å away and 3 Pt are now 3.20 to 4.37 Å away), and lies 1.7 Å off the site, and one Zr atom has moved 1.1 Å towards the defect's site. At a charge of −4, it has 3 Zr at 2.05 to 2.18 Å and 1 Pt at 2.24 Å, where Bi had 4 Pt at 2.81 Å and 6 Zr at 3.18 to 3.24 Å (of which 3 Zr are now 3.94 to 4.65 Å away and 3 Pt are now 3.23 to 4.41 Å away), and lies 1.8 Å off the site, and one Zr atom has moved 1.1 Å towards the defect's site.", "The following capture's numbers are only for information, and aren't settled, since a carrier has a wide orbital, which so small a cell confines. At a charge of −1 the defect can capture an electron from the conduction-band bottom, which frees 0.75 eV. The atoms then move, by 1.6 amu^½ Å in mass-weighted distance, and give 0.06 eV to phonons, so the emission peaks at 0.70 eV. They relax too little within the cell for the phonons' energy to be told from noise, but by a classical estimate the band is 0.13 eV wide at half its height at 300 K. As it came, that energy is 32 meV, for a Huang–Rhys factor of 1.8, which is only for information. The two states' parabolas cross 2.1 eV up, which is the classical barrier to capture without light. Any error in HSE06's gap passes into these energies.", "The spin isn't settled, since with two unpaired electrons the charge of −4 lies only about 0.09 eV higher than with none. This method has missed carriers that trap themselves on low-spin Co in its oxides, so it may miss one on Pt here, and a level near a band edge may in truth be deeper. That near the conduction-band bottom, and at so high a charge, (−2/−3) and (−3/−4) may not lie in the gap at all, given the error of the correction for the cell's size.", "With the Fermi level at the valence-band top, the formation energy is 6.33 eV at a charge of +2. By these runs that charge is never stable, and in a larger cell the defect may not keep it.", "The level (0/−1) is probably shallow, since nearly all of its depth is the correction for the cell's size. The size correction reaches 1.9 eV, so the energy at a charge of −4 is less sure. The charge −3 is stable by only 0.12 eV, which is within this method's error, so it may not be stable at all. Each charge's spin was chosen at a k-point that splits degenerate levels, and in PBEsol unless another came close there, so a higher one may be the true one. An electron that might trap itself beside it wasn't sought. Only the nearest neighbours are listed, so longer bonds may be left out."], "on_the_method": {"known_error": "This sort of defect wasn't checked systematically, but donors' levels deeper than 0.1 eV were 0.4 eV from measured ones on average, and anion vacancies' 0.6 eV; formation energies were 0.5 eV off for Schottky and Frenkel pairs, nearly all in halides, and a like calculation of neutral oxygen vacancies was 0.8 eV off."}}, "run_times": {"this_property": ["Our DFT code, r²SCAN single point (12 atoms, 32 k-points): 12 s on 4 vCPUs (AMD EPYC).", "Our DFT code, HSE06 single point with band energies (12 atoms, 75 k-points, bands at 1 k-point): 83 s on 16 vCPUs (AMD EPYC).", "Our DFT code, r²SCAN single point with band energies (12 atoms, 75 k-points, bands at 4 k-points): 15 s on 4 vCPUs (AMD EPYC).", "Our DFT code, r²SCAN DFPT Γ-point phonons, permittivity and Born charges with their ground state (12 atoms, 5×5×5 k-mesh, further k-points of its own for the field's response): 84 s on 16 vCPUs (AMD EPYC).", "pydefect, finite-size charge corrections, 35 runs: 2 to 3 s each on 4 vCPUs (AMD EPYC), summing to 92 s.", "Its runs, timed or not, include those on the perfect crystal, and any on an element, but not those behind its hull of competing phases."]}}